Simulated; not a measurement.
{"formula": "Ba2AsSe4", "space_group": "P2_1/m", "property": "orbital make-up of the electronic states", "method": {"name": "r²SCAN+rVV10, with Löwdin's projections of the states", "program": "our DFT code", "known_error": "In our tests on 61 crystals, our DFT code and VASP agreed within 0.05 eV on a centre and 1 point on a share nine times in ten, but another choice of orbitals often changes a share by 10 to 60% of itself, and typically moves a centre by 0.1 eV, or by 0.3 for an early metal's d and 0.7 for a metal's p."}, "notes": ["Our DFT code projects the states on free atoms' orbitals, made orthogonal by Löwdin's method, and our own script averages over energy, so counts and shares are approximate.", "A shell's centre is the mean energy of the middle 80% of its filled states, over all its element's atoms, and its marks are the means around their 10% and 90% points. Its count includes its share of the bonds, so a formally empty shell has one too.", "Energies are from the Fermi level, and states are counted down to −17 eV. A shell may have gaps between its marks, so its centre is a mean and needn't be a level. Weight in a distant band can pull a mark far out, and the centre too.", "Densities of states are of both spins, and are converged to about 5%, except beside narrow peaks and in dips. Those at the Fermi level are averaged over about 0.1 eV, so beside a steep edge they take in its tail.", "The rest of the states lies in shells that aren't named, such as most elements' outer s, or in no orbital, as between the atoms. Most metals' empty p shells aren't projected on, so their neighbours' counts and shares take in part of that weight.", "The empty d shell of Ba is projected on for the shares, and not for the counts.", "The d shell of Ba is wide enough to take in part of the neighbours' states, so its weight at the Fermi level can be too high.", "These states are calculated without spin–orbit coupling, which would split Ba 5p and Se 4p."], "values": {"filled_shells": {"Ba 5p": {"electrons_per_atom": 6.0, "centre_eV": -13.25, "lower_mark_eV": -13.8, "upper_mark_eV": -12.5}, "As 4s": {"electrons_per_atom": 1.7, "centre_eV": -11.88, "lower_mark_eV": -15.3, "upper_mark_eV": -4.7}, "As 4p": {"electrons_per_atom": 2.9, "centre_eV": null, "lower_mark_eV": null, "upper_mark_eV": -3.5}, "Se 4p": {"electrons_per_atom": 4.9, "centre_eV": -2.52, "lower_mark_eV": -5.3, "upper_mark_eV": -1.2}}, "states_at_the_fermi_level_per_eV_per_atom": 0.36, "mean_states_per_eV_per_atom_in_ranges_from_the_fermi_level": {"−1.5 to 0 eV": 0.42, "−0.3 to 0 eV": 0.26, "0 to 0.3 eV": 0.4, "0 to 1.5 eV": 0.1}, "shares_at_the_fermi_level_percent": {"Se 4p": 69, "As 4s": 13, "As 4p": 7, "Ba 5d": 6, "the rest": 4}, "states_at_the_fermi_level_per_eV_per_atom_of_its_element": {"Ba 5d": 0.079, "As 4s": 0.32, "As 4p": 0.18, "Se 4p": 0.43}}, "structure": {"cell": {"a": 6.728, "b": 6.994, "c": 9.625, "beta": 111.34}, "sites": [["Ba", "2e", 0.2251, 0.25, 0.0545], ["Ba", "2e", 0.2656, 0.25, 0.5687], ["As", "2e", 0.775, 0.25, 0.2001], ["Se", "2e", 0.6321, 0.25, 0.4067], ["Se", "2e", 0.6384, 0.25, 0.9138], ["Se", "4f", 0.0133, 0.5105, 0.2614]], "relaxed_in": "r²SCAN+rVV10", "starting_structure": "a calculated one from the Alexandria database"}, "ground_state": {"method": "r²SCAN+rVV10", "program": "our DFT code", "energy_above_hull_meV_per_atom": 71, "magnetic_order": "none"}, "notes_on_the_results": {"notes": ["Part of As 4p lies far down, among the s bands, which pull its lower mark down to −13.1 eV, and can pull its centre too, which comes out at −5.69 eV, so neither is given as a value.", "Within 1.5 eV of the Fermi level the density of states, per eV and atom and averaged over about 0.1 eV, is highest (1.19) at −1.40 eV. Unaveraged, it is under 0.002, as in a gap or a very light band, from about +0.48 to +1.33 eV."]}, "run_times": {"this_property": ["Our DFT code, r²SCAN+rVV10 single point with density of states, 2 runs (14 atoms, 120 k-points, 880-point k-mesh for the density of states): 2.4 to 3.2 min each on 16 vCPUs (Intel Xeon).", "Of these, the runs added for the analysis of the shells (methods run: r²SCAN+rVV10) used 38 vCPU-minutes.", "Of these, the runs added for the analysis of the Fermi level (methods run: r²SCAN+rVV10) used 52 vCPU-minutes.", "A calculation may also rest on runs that weren't added for it."]}}